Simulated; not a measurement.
{"formula": "Mg5Ga4Ge", "space_group": "P4/mmm", "property": "plasma frequency and Fermi velocity", "method": {"name": "r²SCAN", "program": "Our DFT code and BoltzTraP2 26.3.1", "known_error": "In our tests on 28 metals, its plasma frequencies missed the measured ones by 13% in the median and were mostly too high, most of all in the magnets Fe and FeSn, at 1.7 and 2.6 times the measured."}, "notes": ["BoltzTraP2 interpolated the bands from 13237 irreducible k-points. The sums over the Fermi surface are at 300 K, without spin–orbit coupling. The plasma frequency is Drude's, unscreened. All electrons are taken to have one mean free path λ, which isn't calculated. Correlations that make electrons heavier are left out."], "values": {"plasma_frequency_eV": 8.98, "rms_fermi_velocity_1e5_m_per_s": 13.1, "resistivity_times_mean_free_path_1e-16_ohm_m2": 8.44, "lowest_plasma_frequency_eV": 7.47, "highest_plasma_frequency_eV": 9.65, "resistivity_times_mean_free_path_along_best_axis_1e-16_ohm_m2": 7.59, "resistivity_times_mean_free_path_along_worst_axis_1e-16_ohm_m2": 10.9}, "structure": {"cell": {"a": 3.056, "c": 19.834}, "sites": [["Mg", "1a", 0, 0, 0], ["Mg", "2g", 0, 0, 0.2006], ["Mg", "2g", 0, 0, 0.4007], ["Ga", "2h", 0.5, 0.5, 0.1002], ["Ga", "2h", 0.5, 0.5, 0.3007], ["Ge", "1d", 0.5, 0.5, 0.5]], "relaxed_in": "r²SCAN", "starting_structure": "a calculated one from the Alexandria database"}, "ground_state": {"method": "r²SCAN", "program": "our DFT code", "energy_above_hull_meV_per_atom": 111, "magnetic_order": "none"}, "repeats": [{"of": "a sum over the Fermi surface", "report": ["Fermi surface at 300 K, on the structure that our DFT code relaxed, by BoltzTraP2 on VASP's bands in r²SCAN without spin–orbit coupling.", "The plasma frequency is 9.66 eV in the ab plane and 7.47 along c, with a root mean square of 8.99. The root-mean-square velocity is 13.1 × 10⁵ m/s. On its own k-mesh and at 300 K, this sum has 0.33 states per eV and atom at the Fermi level.", "With one mean free path for all electrons, the resistivity times that path is 7.58 × 10⁻¹⁶ Ω m² in the ab plane and 10.8 along c, with a harmonic mean of 8.42.", "Each run chooses its own uniform k-mesh, which here has 187,200 points, so part of any difference from another run may be the mesh's."], "run_times": {"this_calculation": ["BoltzTraP2, band interpolation and Boltzmann transport, 5 runs (10 atoms): from 17 s (9 bands, 306 irreducible k-points) to 47 s (9 bands, 1,932 irreducible k-points) on 4 vCPUs, summing to 2.0 min.", "BoltzTraP2, band interpolation and Boltzmann transport, 2 runs (10 atoms, 9 bands): 2.0 min (4,950 irreducible k-points) and 16 min (13,237 irreducible k-points) on 32 vCPUs."]}}], "notes_on_the_results": {"notes": ["The plasma frequency is 9.65 eV in the ab plane and 7.47 along c, with a root mean square of 8.98. On their own k-mesh, these sums have 0.33 states per eV and atom at the Fermi level.", "The resistivity times λ is 7.59 × 10⁻¹⁶ Ω m² in the ab plane and 10.9 along c, with a harmonic mean of 8.44."]}, "run_times": {"this_property": ["Our DFT code, r²SCAN single point with band energies (10 atoms, 242 k-points, bands at 63 k-points): 16 s on 4 vCPUs (AMD EPYC).", "Our DFT code, r²SCAN single point with band energies, 19 runs (10 atoms, 242 k-points): from 9 s (bands at 135 k-points) to 47 s (bands at 2,206 k-points) on 16 vCPUs (AMD EPYC), summing to 8.7 min.", "BoltzTraP2, band interpolation and Boltzmann transport, 5 runs (10 atoms): from 13 s (8 bands, 63 irreducible k-points) to 59 s (9 bands, 1,932 irreducible k-points) on 4 vCPUs (AMD EPYC), summing to 2.5 min.", "BoltzTraP2, band interpolation and Boltzmann transport, 2 runs (10 atoms, 9 bands): 2.2 min (4,950 irreducible k-points) and 15 min (13,237 irreducible k-points) on 32 vCPUs (AMD EPYC).", "Together these used 12 vCPU-hours."]}}